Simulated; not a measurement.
{"formula": "ZnTiF6", "space_group": "R-3", "property": "point defect", "of": {"defect": "interstitial H"}, "method": {"name": "r²SCAN supercell at one k-point, searched from several starting structures in PBEsol, corrected for its size, and set against HSE06's band edges", "program": "VASP 6.6.1, with our DFT code for the band edges and the permittivity, and pydefect 0.10.1 for the correction"}, "notes": ["Charges from +1 to −1 were calculated, in a supercell of 64 atoms whose images lie 10.3 Å apart. There, at one mean-value k-point, away from Γ, VASP relaxed eleven defect structures with PBEsol, and then, with r²SCAN, the best at each charge that the defect held. A relaxation stops, often at its first step in the second functional, once it is predicted to gain under 4 meV more in the first or 8 meV in the second, and that gain is counted. One that runs out of steps may have up to 50 meV left. The size correction (after Kumagai and Oba) uses a static permittivity of 8.3 to 9.2 by axis.", "The remaining notes are on the crystal's structure and ground state.", "The gap of a halide in r²SCAN is typically 25 to 35% too narrow, by our tests."], "structure": {"cell": {"a": 5.147, "c": 13.513}, "sites": [["Zn", "3a", 0, 0, 0], ["Ti", "3b", 0, 0, 0.5], ["F", "18f", 0.0135, 0.4004, 0.2468]], "relaxed_in": "r²SCAN", "starting_structure": "a calculated one from the Materials Project"}, "values": {"host_band_gap_eV": 6.54, "stable_charges": [1, 0, -1], "transition_levels": [{"charges": "+1/0", "above_valence_band_eV": 5.39, "below_conduction_band_eV": 1.15}, {"charges": "0/-1", "above_valence_band_eV": 6.48, "below_conduction_band_eV": 0.06}], "formation_energy_with_fermi_level_at_valence_band_top_eV": {"+1": -3.5, "0": 1.89, "-1": 8.38}, "formation_energy_with_fermi_level_in_mid_gap_eV": -0.23, "growth_for_these_energies": {"favours_the_defect": "most", "chemical_potentials_from_elements_at_0_K_eV": {"H": -0.71}, "in_equilibrium_with": ["H₂ gas at 1000 K and 1 bar"]}, "unpaired_electrons": {"+1": 0, "0": 1, "-1": 0}, "capture_of_a_carrier": {"charge_before": 0, "captures": "hole", "zero_phonon_line_eV": 5.39, "relaxation_energy_eV": 0.71, "mean_phonon_energy_meV": 72, "huang_rhys_factor": 9.9, "classical_barrier_to_nonradiative_capture_eV": 7.72, "emission_peak_if_radiative_eV": 4.68, "emission_width_at_300_K_eV": 0.57}}, "ground_state": {"method": "r²SCAN", "program": "our DFT code", "energy_above_hull_meV_per_atom": 0, "magnetic_order": "none"}, "notes_on_the_results": {"notes": ["Aligned by the mean electrostatic potential, HSE06's valence-band top lies 1.31 eV below r²SCAN's, and its conduction-band bottom 0.67 eV above r²SCAN's, whose gap is 4.56 eV with the supercell's settings. Unless it is said below, a deep level stays put while those edges move, so its depth changes by that edge's shift.", "At a charge of +1, it has 2 F at 1.11 to 1.20 Å. At a charge of 0, with one unpaired electron and 80% of the atoms' spin on two Ti, it has 2 F at 1.13 to 1.17 Å. At a charge of −1, it has 1 Zn at 1.66 Å and 1 Ti at 1.75 Å, and one F atom has moved 0.9 Å away from it.", "At a charge of 0 the defect can capture a hole from the valence-band top, which frees 5.39 eV. The atoms then move, by 1.3 amu^½ Å in mass-weighted distance, and give 0.71 eV to phonons, so the emission peaks at 4.68 eV. Of that relaxation, 0.48 eV is the correction for the cell's size, mostly for the ions' polarisation beyond it. The motion and its forces are only those within the cell. By the forces that set off that motion, the phonons' mean energy is 72 meV, and so the Huang–Rhys factor is 9.9. That makes the band 0.53 eV wide at half its height in the cold, and 0.57 eV at 300 K. The two states' parabolas cross 7.7 eV up, which is the classical barrier to capture without light. Any error in HSE06's gap passes into these energies. Stiff modes rule the phonons' mean energy, so the Huang–Rhys factor is a lower bound. The hole is taken from its band's edge, though by this method it first traps itself in this crystal, by 1.22 eV, which would lower the zero-phonon line by as much. In our tests in GaN, this method's emission peaks were 0.15 to 0.9 eV too low.", "H₂ is taken as no richer than at 1000 K and 1 bar, and all else is at 0 K. Steam and hydrogen's other gaseous compounds are counted only as solids at 0 K, so in a crystal that hydrogen reduces easily the true formation energy is higher. With the Fermi level less than 3.50 eV above the valence-band top its energy is below zero, so it would form until it had pushed the Fermi level back.", "The level (0/−1) lies inside r²SCAN's own conduction band, and would leave the gap if it moved with that edge to HSE06's. The level (0/−1) lies so near the conduction-band bottom that the charge −1 may not be stable. By this method, the last electron at a charge of −1 is bound hardly more deeply, if at all, than one that traps itself in the perfect crystal, which gains 1.21 eV with its self-interaction avoided. So it may belong or pass to the host, and that charge may not be stable. Only its likeliest places were calculated, so a lower one may have been missed. Only the nearest neighbours are listed, so longer bonds may be left out. HSE06 often makes so wide a gap too narrow, by a few tenths of an eV or, in the widest, by over 2 eV, so levels may lie further from one edge or both than is given, and one just inside the true gap may be missed. The edges' error also passes into the formation energies of charged states, and of those with a shallow or localised carrier.", "The remaining notes are on the crystal's structure and ground state.", "An estimate puts this formula's other structure higher. It rests on a stored DFT result in ABINIT's r²SCAN, shifted by a fit to the scale of our DFT code's r²SCAN. Only the shift depends on a structure that a learned potential relaxed."], "on_the_method": {"known_error": "This sort of defect wasn't checked systematically, but donors' levels deeper than 0.1 eV were 0.4 eV from measured ones on average, and anion vacancies' 0.6 eV; formation energies were 0.5 eV off for Schottky and Frenkel pairs, nearly all in halides, and a like calculation of neutral oxygen vacancies was 0.8 eV off."}}, "run_times": {"this_property": ["Our DFT code, r²SCAN single point (8 atoms, 98 k-points): 4 s on 4 vCPUs (AMD EPYC).", "Our DFT code, HSE06 single point (8 atoms, 4×4×4 k-mesh): 8 s on 16 vCPUs (AMD EPYC).", "Our DFT code, r²SCAN single point with band energies (8 atoms, 6×6×6 k-mesh, bands at 4 k-points): 6 s on 4 vCPUs (Intel Xeon).", "Our DFT code, r²SCAN DFPT Γ-point phonons, permittivity and Born charges with their ground state (8 atoms, 98 k-points, further k-points of its own for the field's response): 15 s on 16 vCPUs (AMD EPYC).", "pydefect, finite-size charge corrections, 13 runs: 2 to 3 s each on 4 vCPUs (AMD EPYC), summing to 30 s.", "Its runs, timed or not, include those on the perfect crystal, and any on an element, but not those behind its hull of competing phases."]}}